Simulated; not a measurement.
{"formula": "CaSnSeS", "space_group": "Pmm2", "property": "relaxed structure and formation energy", "method": {"name": "r²SCAN+rVV10", "program": "dft", "known_error": "On compounds with a large volume per atom in our tests, it missed measured formation enthalpies by 0.06 eV per atom and volumes by 1.7% on average. Its competing phases and elements may have used any of our builds. Put on one zero, their energies agreed within 0.13 meV per atom in nine of ten, but about one magnetic run in fifty ended in another state."}, "notes": ["A learned potential took the relaxation's first steps, and DFT finished it. No distortion of lower symmetry was looked for, except any that an order of spins or orbitals brings, so the crystal may be unstable against one.", "The hull is built from a list of measured and predicted phases of these elements, in the same method. Most of those were relaxed by a learned potential and then loosely by DFT, which in a few left the potential's cell as it was.", "The formation energy is relative to fcc Ca, grey Sn, trigonal Se and orthorhombic S₈.", "Our list of phases has no other structure of this formula, so none was compared.", "With spin–orbit coupling a gap in r²SCAN+rVV10 is usually too narrow, so it needn't be nearer the real one than the gap without."], "caution": "Some of these results are doubtful; see the notes after them.", "values": {"formation_energy_eV_per_atom": -1.4, "energy_above_hull_meV_per_atom": 82, "cohesive_energy_eV_per_atom": 4.26, "band_gap_eV": 0.1, "gap_is_direct": false, "least_direct_gap_eV": 0.18, "density_g_per_cm3": 4.43, "volume_Å3_per_atom": 25.29, "magnetic_order": "none", "formation_energy_with_spin_orbit_eV_per_atom": -1.394, "band_gap_with_spin_orbit_eV": 0.0, "states_at_fermi_level_with_spin_orbit_per_eV_per_atom": 0.0, "dimensions_of_bonding": 3, "is_polar": true, "nearest_neighbours_Å": {"Sn–S": 2.75, "Ca–Se": 2.93}, "neighbours": {"Ca": "4 Se (2 at 2.93 and 2 at 2.95 Å) and 2 S at 2.94 Å [CaSe₄S₂ octahedron]", "Sn": "4 S (2 at 2.75 and 2 at 3.14 Å) and 2 Se at 2.94 Å", "Se": "4 Ca (2 at 2.93 and 2 at 2.95 Å) and 2 Sn at 2.94 Å", "S": "4 Sn (2 at 2.75 and 2 at 3.14 Å) and 2 Ca at 2.94 Å"}, "lowest_mixture_of_other_formulas": [{"formula": "CaS", "space_group": "Fm-3m", "share_of_atoms": 0.5, "formation_energy_eV_per_atom": -2.485, "structure_is_from": "the Materials Project"}, {"formula": "SnSe", "space_group": "Pnma", "share_of_atoms": 0.5, "formation_energy_eV_per_atom": -0.478, "structure_is_from": "the Materials Project"}], "energy_above_that_mixture_meV_per_atom": 82}, "structure": {"cell": {"a": 4.124, "b": 5.866, "c": 4.182}, "sites": [["Ca", "1a", 0, 0, 0], ["Sn", "1d", 0.5, 0.5, 0.4677], ["Se", "1c", 0.5, 0, 0.497], ["S", "1b", 0, 0.5, 0.033]], "relaxed_in": "r²SCAN+rVV10", "before_relaxation": {"source": "a calculated one from the Alexandria database", "space_group": "Pmm2", "cell": {"a": 4.171, "b": 5.909, "c": 4.21}, "sites": [["Ca", "1a", 0, 0, 0], ["Sn", "1d", 0.5, 0.5, 0.4682], ["Se", "1c", 0.5, 0, 0.4974], ["S", "1b", 0, 0.5, 0.0257]]}}, "notes_on_the_results": {"notes": ["The values with spin–orbit coupling rest on a further run, with no atom moved. All the others leave it out. The states at the Fermi level that it has with the coupling are averaged over about 0.1 eV, and the mesh of k-points doesn't resolve so few.", "With a gap as narrow as this crystal's, r²SCAN+rVV10 can put the wrong valley lowest, as it does in Ge.", "Through its 4 Se and 2 S, Ca shares edges with 4 Ca and 8 Sn, and corners with 6 Ca (Ca–S/Se–Ca 175 to 180°). Through its 2 Se and 4 S, Sn shares edges with 8 Ca and 4 Sn, and corners with 6 Sn (Sn–Se/S–Sn 172 to 175°).", "No moments survive from a start with parallel spins.", "The band gap is indirect, from the zone-boundary point k = (0.5, 0.5, 0) to a point near k = (0, 0.42, 0.5). The least direct gap lies at the zone-boundary point k = (0.5, 0.5, 0). Here k is in the reciprocal axes of the conventional cell.", "With spin–orbit coupling any gap is at most 0.04 eV.", "In r²SCAN+rVV10, a gap as narrow as this crystal's is often half the real one, or less."]}, "run_times": {"relaxation_and_ground_state": ["The learned potential PET-MAD, first guess at the structure, which DFT may not use (4 atoms): 15 s on 4 vCPUs (AMD EPYC).", "r²SCAN+rVV10 single point, 2 runs (4 atoms): 8 s (120 k-points) and 9 s (96 k-points, spin-polarised) on 4 vCPUs (AMD EPYC).", "r²SCAN+rVV10 relaxation, 3 runs (4 atoms): from 13 s (200 k-points, 4 steps) to 32 s (392 k-points, 6 steps) on 4 vCPUs (AMD EPYC), summing to 60 s.", "r²SCAN+rVV10 single point with band energies, 3 runs (4 atoms, 216 k-points): from 10 s (bands at 31 k-points) to 23 s (bands at 222 k-points) on 4 vCPUs (AMD EPYC), summing to 43 s.", "r²SCAN+rVV10+SOC single point with band energies (4 atoms, 120 k-points, bands at 13 k-points): 22 s on 4 vCPUs (AMD EPYC).", "r²SCAN+rVV10+SOC single point with density of states (4 atoms, 1,372 k-points): 56 s on 16 vCPUs (AMD EPYC).", "Together these used 25 vCPU-minutes."]}}